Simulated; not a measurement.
{"formula": "V6O7F5", "space_group": "P1", "property": "relaxed structure and formation energy", "method": {"name": "r²SCAN+U (U = 1 eV on V)", "program": "dft", "known_error": "On oxides and halides with a U in our tests, it missed measured formation enthalpies by 0.03 eV per atom and volumes by 1% on average. Its competing phases and elements may have used any of our builds. Put on one zero, their energies agreed within 0.13 meV per atom in nine of ten, but about one magnetic run in fifty ended in another state."}, "notes": ["A learned potential took the relaxation's first steps, and DFT finished it. No distortion of lower symmetry was looked for, except any that an order of spins or orbitals brings, so the crystal may be unstable against one.", "The hull is built from a list of measured and predicted phases of these elements, in the same method. Most of those were relaxed by a learned potential and then loosely by DFT, which in a few left the potential's cell as it was.", "The energies of the metals with a U, and of O₂, F₂ and Cl₂, each have a shift that is fitted to measured formation enthalpies.", "In our tests on fluorides of Cr and Co, the method favoured the metal's higher valence by about 0.2 eV per metal atom, which bears on the energy above the hull.", "A label such as V1 counts that element's sites, in the structure's order.", "The formation energy is relative to V's fitted energy, O₂'s fitted energy and F₂'s fitted energy.", "In our tests on oxides, the gap in r²SCAN with a U missed measured ones by 0.5 eV on average, and was about as often too wide as too narrow.", "r²SCAN+U can choose the wrong magnetic order, or give one to a crystal that really has none."], "caution": "Some of these results are doubtful; see the notes after them.", "structure": {"cell": {"a": 4.614, "b": 5.535, "c": 7.618, "alpha": 86.2, "beta": 88.44, "gamma": 87.89}, "sites": [["V", "1a", 0, 0, 0], ["V", "1a", 0.0038, 0.6653, 0.3478], ["V", "1a", 0.495, 0.5061, 0.0131], ["V", "1a", 0.5327, 0.8396, 0.6882], ["V", "1a", 0.5538, 0.19, 0.3407], ["V", "1a", 0.9645, 0.3351, 0.6778], ["O", "1a", 0.3063, 0.4661, 0.243], ["O", "1a", 0.3099, 0.7999, 0.916], ["O", "1a", 0.6988, 0.8774, 0.4433], ["O", "1a", 0.7078, 0.5324, 0.7874], ["O", "1a", 0.7117, 0.2071, 0.1143], ["O", "1a", 0.8025, 0.3737, 0.444], ["O", "1a", 0.811, 0.0382, 0.7779], ["F", "1a", 0.2048, 0.6336, 0.5827], ["F", "1a", 0.2068, 0.2979, 0.9012], ["F", "1a", 0.2049, 0.9714, 0.2467], ["F", "1a", 0.3082, 0.1449, 0.5742], ["F", "1a", 0.8071, 0.7051, 0.1142]], "relaxed_in": "r²SCAN+U (U = 1 eV on V)", "before_relaxation": {"source": "a calculated one from the Materials Project", "space_group": "P1", "cell": {"a": 4.722, "b": 5.636, "c": 7.767, "alpha": 86.02, "beta": 88.33, "gamma": 87.54}, "sites": [["V", "1a", 0, 0, 0], ["V", "1a", 0.002, 0.6686, 0.3477], ["V", "1a", 0.4954, 0.5056, 0.0128], ["V", "1a", 0.5295, 0.8442, 0.6897], ["V", "1a", 0.5549, 0.1949, 0.3428], ["V", "1a", 0.9651, 0.3384, 0.6787], ["O", "1a", 0.3082, 0.4633, 0.2476], ["O", "1a", 0.31, 0.8024, 0.9165], ["O", "1a", 0.6945, 0.8842, 0.44], ["O", "1a", 0.7029, 0.535, 0.7876], ["O", "1a", 0.7111, 0.2069, 0.1174], ["O", "1a", 0.7987, 0.3811, 0.4429], ["O", "1a", 0.8106, 0.0399, 0.7783], ["F", "1a", 0.1998, 0.6402, 0.5828], ["F", "1a", 0.2029, 0.3002, 0.9029], ["F", "1a", 0.203, 0.9685, 0.2462], ["F", "1a", 0.3088, 0.1503, 0.5747], ["F", "1a", 0.809, 0.7038, 0.1135]]}}, "values": {"formation_energy_eV_per_atom": -2.761, "energy_above_hull_meV_per_atom": 27, "band_gap_eV": 0.15, "gap_is_direct": false, "least_direct_gap_eV": 0.26, "density_g_per_cm3": 4.39, "volume_Å3_per_atom": 10.77, "magnetic_order": "ferromagnetic", "kind_of_order_is_decided_in_this_method": true, "net_moment_μB_per_formula_unit": 11.0, "dimensions_of_bonding": 3, "is_polar": true, "nearest_neighbours_Å": {"V–O": 1.79, "V–F": 2.02}, "neighbours": {"V1": "3 O (1 at 1.90, 1 at 1.92 and 1 at 1.95 Å) and 3 F (1 at 2.02, 1 at 2.03 and 1 at 2.12 Å) [VO₃F₃ octahedron, angles 80 to 102°]", "V2": "3 O (1 at 1.93, 1 at 1.96 and 1 at 1.98 Å) and 3 F (1 at 2.02, 1 at 2.03 and 1 at 2.06 Å) [VO₃F₃ octahedron, angles 81 to 98°]", "V3 and V4": "4 O at 1.89 to 2.02 Å and 2 F at 2.03 to 2.13 Å [VO₄F₂ octahedron, angles 76 to 105°]", "V5": "4 O at 1.79 to 1.99 Å and 2 F at 2.09 and 2.21 Å [VO₄F₂ octahedron, uneven bonds, angles 77 to 104°]", "V6": "3 O (1 at 1.81, 1 at 1.92 and 1 at 1.95 Å) and 3 F (1 at 2.04, 1 at 2.06 and 1 at 2.10 Å) [VO₃F₃ octahedron, uneven bonds, angles 82 to 104°]", "O1, O2 and O5": "3 V at 1.85 to 2.02 Å", "O3": "3 V (1 at 1.95, 1 at 1.96 and 1 at 2.00 Å)", "O4, O6 and O7": "3 V at 1.79 to 1.98 Å", "F1 and F4": "3 V at 2.03 to 2.13 Å", "F2 and F5": "3 V at 2.02 to 2.06 Å", "F3": "3 V (1 at 2.06, 1 at 2.12 and 1 at 2.21 Å)"}, "shortest_distances_of_other_pairs_Å": {"V–V": 2.96}, "lowest_mixture_of_other_formulas": [{"formula": "VOF", "space_group": "Pmn2_1", "share_of_atoms": 0.667, "formation_energy_eV_per_atom": -2.847, "structure_is_from": "our own calculations"}, {"formula": "V2O3F", "space_group": "Imma", "share_of_atoms": 0.333, "formation_energy_eV_per_atom": -2.67, "structure_is_from": "the Materials Project"}], "energy_above_that_mixture_meV_per_atom": 27}, "notes_on_the_results": {"notes": ["Through their 3 O and 3 F, V1, V2 and V6 each share edges with 2 V, and corners with 8 V (V–O/F–V 125 to 135°). Through their 4 O and 2 F, V3 to V5 each share edges with 2 V, and corners with 8 V (V–O/F–V 125 to 135°).", "Another structure of this formula, one from the Materials Project in space group Pm, lies 1 meV per atom below the crystal, which counts as a tie, and has nearly the same volume.", "Occupations of the d shells' natural orbitals, out of 1 for each spin, with U = 1 eV on V: V1, majority 0.99, 0.94, 0.29, 0.24, 0.17 and minority 0.22, 0.15, 0.11, 0.07, 0.05; V2, majority 0.99, 0.95, 0.28, 0.25, 0.17 and minority 0.22, 0.15, 0.10, 0.07, 0.05; V3, majority 0.95, 0.92, 0.33, 0.19, 0.15 and minority 0.25, 0.16, 0.10, 0.08, 0.07; V4, majority 0.96, 0.93, 0.29, 0.22, 0.21 and minority 0.21, 0.18, 0.10, 0.07, 0.06. Other sites are left out.", "The electrons with a U may settle in several states, and this is the lowest that a search found in this cell.", "The band gap is indirect, from the zone-boundary point k = (0, 0.5, 0) to Γ. Both edges of the gap belong to the majority spin. The least direct gap within one spin lies at Γ. Here k is in the reciprocal axes of the conventional cell."]}, "run_times": {"relaxation_and_ground_state": ["The learned potential PET-OMat, first guess at the structure, which DFT may not use (18 atoms): 15 s on 4 vCPUs (AMD EPYC).", "r²SCAN+U single point, 54 runs: from 16 s (18 atoms, 96 k-points, light settings) to 79 s (36 atoms, 96 k-points, spin-polarised) on 16 vCPUs (AMD EPYC), summing to 26 min.", "r²SCAN+U single point, 2 runs (18 atoms, 24 k-points, spin-polarised, light settings): 15 to 17 s each on 4 vCPUs (AMD EPYC).", "r²SCAN+U search for the lowest filling of the orbitals, 2 runs (18 atoms, 18 k-points, spin-polarised, light settings): 31 s to 6.5 min each on 4 vCPUs (AMD EPYC).", "r²SCAN+U relaxation, 6 runs (spin-polarised): from 50 s (18 atoms, 90 k-points, 8 steps) to 2.2 min (18 atoms, 192 k-points, 8 steps) on 16 vCPUs (AMD EPYC), summing to 7.8 min.", "r²SCAN+U single point with band energies, 2 runs (18 atoms, 192 k-points, spin-polarised): 44 s (bands at 68 k-points) and 88 s (bands at 329 k-points) on 16 vCPUs (AMD EPYC).", "Together these used 10 vCPU-hours."]}}